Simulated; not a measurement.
{"property": "adsorption energy", "adsorbate": "SiHMe3", "adsorbate_name": "trimethylsilane", "adsorbate_formula": "C3H10Si", "surface": "bare wurtzite ZnO(10-10)", "series": ["Adsorption of trimethylsilyl compounds, Me3SiX, on bare wurtzite ZnO(10-10), changing the group X", "Adsorption of SiHMe3 on the bare nonpolar faces of hexagonal semiconductors, changing the compound", "Adsorption of SiHMe3 on bare oxides, changing the oxide", "Adsorption of SiHMe3 on wurtzite ZnO(10-10), changing how the surface is ended"], "definition": "The energy of the slab with one adsorbate, less those of the relaxed clean slab and the free adsorbate, so that a negative one means binding. It has no zero-point, thermal or spin–orbit term.", "method": "Plane-wave PAW DFT, with a dipole correction and Gaussian smearing of 0.01 eV, extrapolated to none. r²SCAN+rVV10 relaxed the slabs at a cutoff of 570 eV with the Γ point. rev-vdW-DF2, RPBE-D3, HSE06-D3 and ωB97M-V are self-consistent single points on those structures, at 510 eV (570 for ωB97M-V). D3 is the dftd3 library's, with zero damping for RPBE and Becke–Johnson damping for HSE06. The free adsorbate is in a box, at Γ, relaxed from a conformer that the learned potential OrbMol chose. The DFT code's cutoffs are the middle of a smooth edge, and its single points have its search for lower electronic states. The slab's runs have no spin, and that with the adsorbate was tested for a magnetic state.", "slab": "The slab was cut from the bulk crystal, with 4 bilayers, of which the lowest 2 are held. Its back is bare and relaxed. Its cell has 64 Zn and 64 O, and one adsorbate on one side, which is 0.75 per nm².", "search": "The learned potential PET-MAD with D3 and another learned potential proposed poses from 240 starts and 48 further moves. DFT took a few steps in 12 trials, and went on to relax 5. The search was for the whole molecule, and didn't look for its reactions, whose products may lie much lower. Starts were put in contact, so a barrier may lie between the gas and a structure here.", "known_errors": "Against 25 measured energies of small molecules on bare MgO, TiO₂ and ZnO, r²SCAN+rVV10 passed our check. It missed them by 0.12 eV on average (20% of their mean), always binding too strongly, and changes between like cases by 0.08 eV (23%). The other methods' errors in the energies were 9% in rev-vdW-DF2, 17% in RPBE-D3, 24% in HSE06-D3 and 19% in ωB97M-V. None of those adsorbates had Si, so this case counts as unchecked. In 76 adsorptions of molecules on silicon and, less often, its oxide and nitride, mostly weak ones, the mean differences from our values corrected to CCSD(T) were 8% (0.05 eV) for r²SCAN+rVV10, 10% for rev-vdW-DF2, 12% for ωB97M-V, 15% for RPBE-D3 and 17% for HSE06-D3. In 70 random cases, two searches that were at least as thorough as this one differed by over 0.05 eV in five (by up to 1.2 eV, or about 50%), and in a sixth only one of them found a minimum with the molecule whole. So a lower structure is missed in a few per cent or more. In 25 cases, 1.3 to 2 times the area moved the energy by 0.02 eV on average (1%), and 0.19 at most. In 27 cases on nine crystalline faces, a slab half as thick again moved it by 0.01 eV on average (1%) and 0.08 at most, but on rutile TiO₂(110) the thickness moved it by up to 0.3 eV (12%).", "adsorption_energy_eV": {"r²SCAN+rVV10": -0.95, "rev-vdW-DF2": -0.78, "RPBE-D3": -0.91, "HSE06-D3": -0.98, "ωB97M-V": -0.88}, "agreement": "The 5 functionals agree on the sign. They span 0.20 eV, or 21% of r²SCAN+rVV10's value.", "lower_product_from_another_start": {"about": "So in r²SCAN+rVV10 the whole adsorbate is at best metastable. The barrier to this wasn't calculated and may be high, and other products may lie lower.", "binding": "It is split into C3H9Si (bonded to the surface's O) and H (bonded to the surface's Zn). Within the adsorbate 1 Si–H bond opened.", "energy_from_the_same_zero_eV": {"r²SCAN+rVV10": -1.79, "rev-vdW-DF2": -1.54, "RPBE-D3": -1.72, "HSE06-D3": -1.81, "ωB97M-V": -1.86}}, "log10_of_the_desorption_rate_per_s": {"about": "Only an estimate, which takes the binding energy for the barrier. Its prefactor of 1e16 per second is assumed, and could be off by two or three powers of ten. Each 0.1 eV of error in the energy is about another, and r²SCAN+rVV10 mostly binds too strongly, so the true rate is probably higher, and may lie outside the range. A reaction may come first.", "150 °C": {"r²SCAN+rVV10": 5, "range_over_the_functionals": [4, 7]}, "300 °C": {"r²SCAN+rVV10": 8, "range_over_the_functionals": [7, 9]}}, "in_r²SCAN+rVV10": {"geometry": {"about": "A bond here is a distance within 0.4 Å of the sum of two covalent radii, or 0.3 Å with H.", "binding": "1 of its H is bonded to 1 Zn of the surface.", "bonds_to_the_surface": {"adsorbate H (which had bonds to 1 Si) to surface Zn (which had bonds to 3 O)": {"ang": [1.79], "bond_index_ICOBI": [0.07]}}, "height_of_its_lowest_C_over_the_outermost_O_ang": 2.29, "its_most_changed_bonds_free_and_adsorbed_ang": {"Si–H": [[1.492, 1.53]], "Si–C": [[1.87, 1.856], [1.87, 1.859], [1.87, 1.867]]}, "largest_move_in_the_slab_but_for_H_ang": {"Zn": 0.21}, "shortest_distance_to_its_periodic_images_ang": 5.64}, "parts_of_the_energy_eV": {"straining_the_slab": 0.1, "straining_the_adsorbate": 0.07, "between_its_periodic_images_without_the_slab": 0.0, "joining_the_two_in_those_shapes": -1.12}, "rVV10's_term_within_the_whole_eV": -0.32, "bader_charges_e": {"net_on_the_adsorbate's_atoms": 0.1, "at_its_closest_bonds_before_and_after": {"adsorbate H (which had bonds to 1 Si)": [-0.72, -0.68], "surface Zn (which had bonds to 3 O)": [1.25, 1.24]}}, "dipole_of_the_free_adsorbate_debye": 0.62, "shift_of_the_vacuum_level_on_adsorption_eV": -0.72, "other_relaxed_structures": [{"binding": "Its C is near enough to the surface's Zn for a long or partial bond.", "closest_bonds": ["adsorbate C (which had bonds to 3 H and 1 Si) to surface Zn (which had bonds to 3 O), 2.66 Å"], "energy_from_the_same_zero_eV": -0.82}], "structure": {"about": "In Å, from the slab's nearest atom, with z along the outward normal.", "cell_ang": [[12.903, 0.0, 0.0], [0.0, 10.392, 0.0], [0.0, 0.0, 30.0]], "adsorbate": ["Si -0.64 -0.95 2.86", "H 0.16 -0.85 1.57", "C -0.24 -2.64 3.52", "H -0.53 -3.38 2.78", "H -0.77 -2.83 4.45", "H 0.84 -2.74 3.70", "C -2.45 -0.77 2.45", "H -2.77 -1.55 1.74", "H -2.66 0.24 2.07", "H -3.06 -0.90 3.35", "C -0.05 0.47 3.90", "H -0.19 1.41 3.37", "H -0.59 0.53 4.85", "H 1.02 0.38 4.13"], "nearest_atoms_of_the_slab": ["Zn 0.00 0.00 0.00", "Zn -3.22 0.05 -0.18", "O -3.22 -3.31 0.16", "O -3.23 1.88 0.15", "O -0.02 -3.33 0.16", "O 1.60 -0.75 -0.83", "Zn -1.61 -2.70 -0.70", "O -1.60 -0.74 -0.83", "O -0.01 1.86 0.16", "Zn 1.60 -2.70 -0.67", "Zn -4.84 -2.71 -0.67", "O -4.84 -0.75 -0.82", "Zn -0.01 -5.14 -0.23", "Zn 3.21 0.07 -0.22", "Zn -1.61 2.46 -0.68"]}}, "orbital_levels_from_the_vacuum_eV": {"about": "A thin slab's edges differ from a thick crystal's, and may be those of either face. An empty level within 1.2 eV of the vacuum is left out.", "r²SCAN+rVV10": {"clean_slab_over_the_whole_zone": {"highest_filled": -5.9, "lowest_empty": -4.64}, "free_adsorbate": {"highest_filled": -7.49}, "with_the_adsorbate_on_the_mesh": {"highest_filled": -5.19, "lowest_empty": -3.9, "shares_of_those_on_the_adsorbate": [0.0, 0.01]}}, "HSE06": {"clean_slab_over_the_whole_zone": {"highest_filled": -6.7, "lowest_empty": -4.16}, "free_adsorbate": {"highest_filled": -8.15}, "with_the_adsorbate_on_the_mesh": {"highest_filled": -6.03, "lowest_empty": -3.46, "shares_of_those_on_the_adsorbate": [0.0, 0.01]}}}, "runs_below": "They are those on the slab with its adsorbate, and any that ran out of memory. The references' had like inputs, and are left out with their warnings. The first steps were stopped after six on purpose, which the DFT code can call a failure.", "run_times": ["relaxations with a learned potential, and not DFT (142 atoms): 40 s on one shared H100.", "search for poses with the learned potential PET-MAD-S 1.6.0 and D3 (142 atoms): 1,142 s on 16 vCPUs (AMD EPYC).", "r²SCAN+rVV10 first steps from several poses in the DFT code, 4 runs (142 atoms): 453 to 743 s each on 8 vCPUs (Intel Xeon).", "r²SCAN+rVV10 relaxation, 4 runs (142 atoms): 214 to 651 s each on 8 vCPUs (Intel Xeon).", "r²SCAN+rVV10 single point, 3 runs (142 atoms): 152 to 370 s each on 8 vCPUs (AMD EPYC, Intel Xeon).", "rev-vdW-DF2 and RPBE single points, 2 runs (142 atoms): 65 to 160 s each on 8 vCPUs (Intel Xeon).", "HSE06 single point, 2 runs (142 atoms): 653 to 1,200 s each on 8 vCPUs (Intel Xeon).", "run in the DFT code that needed more memory, 2 runs: 883 to 1,432 s each on 8 vCPUs (Intel Xeon).", "ωB97M-V single point, 2 runs (142 atoms): 1,048 to 1,308 s each on 16 vCPUs (AMD EPYC, Intel Xeon)."]}